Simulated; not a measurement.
{"formula": "Ta3N5", "space_group": "Cmcm", "property": "a dopant's or impurity's charge states, levels and formation energy", "of": {"defect": "interstitial Ni"}, "series": ["Guests between the atoms in Ta3N5 (Cmcm)", "Ni between the atoms in different crystals"], "results": {"r²SCAN": {"method": {"name": "r²SCAN supercell at one k-point, searched from several starting structures in PBEsol, corrected for its size, and set against HSE06's band edges, with the energies of the states that are stable or nearly so from a larger supercell of 160 atoms", "program": "VASP 6.6.1 for the supercells and the alignment of the band edges, and our DFT code for the host's permittivities, gap in HSE06 and competing phases, with our own scripts for the search, the relaxations and the size correction", "known_error": "As it's run here, against 10 measured levels of interstitials (all in Si or Ge), this method was 0.08 eV off on average, or 7% of the gap (18% at worst), where guessing mid-gap is 27% off. Any that it didn't find in the gap (2) count as at its edge. That passed our mark. The tests of the method as it's run here weren't blind: the calculation, and our rules for which values count, were refined after results on those cases had been seen, though nothing was fitted to them. Formation energies were checked only for 8 interstitial 3d metals in Si, and were 0.43 eV (16%) from measured ones on average, and mostly too low.", "formation_energies": "They are VASP's, all lowered by 0.05 eV, which is our DFT code's difference from it on single points at a charge of +1, each with its own elements. That is because VASP's PAW files here are lighter."}, "values": {"host_band_gap_in_HSE06_eV": 2.27, "stable_charges": [4, 3, 2, 1, 0], "further_charges_may_be_stable": true, "transition_levels": [{"charges": "+4/+3", "above_valence_band_eV": 0.01, "below_conduction_band_eV": 2.26}, {"charges": "+3/+2", "above_valence_band_eV": 0.43, "below_conduction_band_eV": 1.84}, {"charges": "+2/+1", "above_valence_band_eV": 1.02, "below_conduction_band_eV": 1.25}, {"charges": "+1/0", "above_valence_band_eV": 1.74, "below_conduction_band_eV": 0.53}], "formation_energy_with_fermi_level_at_valence_band_top_eV": {"+4": -2.22, "+3": -2.21, "+2": -1.77, "+1": -0.75, "0": 0.99}, "formation_energy_with_fermi_level_in_mid_gap_eV": 0.38, "growth_for_these_energies": {"favours_the_defect": "most", "chemical_potentials_from_elements_at_0_K_eV": {"Ni": 0.0}, "in_equilibrium_with": ["elemental Ni"]}, "unpaired_electrons": {"+4": 0, "+3": 1, "+2": 2, "+1": 1, "0": 0}, "capture_of_a_carrier": {"charge_before": 2, "captures": "electron", "zero_phonon_line_eV": 1.25, "relaxation_energy_eV": 0.72, "mean_phonon_energy_meV": null, "huang_rhys_factor": null, "classical_barrier_to_nonradiative_capture_eV": null, "emission_peak_if_radiative_eV": 0.53, "emission_width_at_300_K_eV": null}}, "bader_charges": {"method": "Bader's partition of r²SCAN's density in our DFT code, on VASP's structures and spins, in units of e. They are usually much smaller than formal charges.", "by_the_cell's_charge": {"+4": {"guest": 1.09, "nearest_neighbours": [{"element": "N", "count": 6, "mean_charge": -1.48, "in_the_perfect_crystal": -1.59}]}, "+3": {"guest": 0.99, "nearest_neighbours": [{"element": "N", "count": 3, "mean_charge": -1.5, "in_the_perfect_crystal": -1.59}]}, "+2": {"guest": 1.06, "nearest_neighbours": [{"element": "N", "count": 5, "mean_charge": -1.59, "in_the_perfect_crystal": -1.58}]}, "+1": {"guest": 0.62, "nearest_neighbours": [{"element": "N", "count": 3, "mean_charge": -1.6, "in_the_perfect_crystal": -1.59}]}, "0": {"guest": 0.4, "nearest_neighbours": [{"element": "N", "count": 4, "mean_charge": -1.61, "in_the_perfect_crystal": -1.61}]}}}, "second_code": {"method": "Our DFT code repeated the stable states in r²SCAN as single points on VASP's structures and spins, with its own PAW files and its own energies of the elements. It then searched each for a lower electronic state, with the spin free and the atoms held. The structures, the band edges, any change in a larger supercell and any hydrogen-like estimate are taken from the first calculation, so those aren't checked.", "levels_above_valence_band": {"(+4/+3)": {"VASP_eV": 0.01, "dft_eV": 0.02, "difference_as_percent_of_the_gap": 0.5}, "(+3/+2)": {"VASP_eV": 0.43, "dft_eV": 0.44, "difference_as_percent_of_the_gap": 0.4}, "(+2/+1)": {"VASP_eV": 1.02, "dft_eV": 1.07, "difference_as_percent_of_the_gap": 2.2}, "(+1/0)": {"VASP_eV": 1.74, "dft_eV": 1.8, "difference_as_percent_of_the_gap": 2.5}}, "formation_energy_from_the_elements_in_mid_gap": {"VASP_eV": 0.44, "dft_eV": 0.38, "difference_as_percent": -12.1}, "search_by_charge": {"+4": "It found no state more than 0.05 eV lower.", "+3": "It found no state more than 0.05 eV lower.", "+2": "It found no state more than 0.05 eV lower.", "+1": "It found no state more than 0.05 eV lower.", "0": "It found no state more than 0.05 eV lower."}}, "g0w0": {"method": "Our DFT code ran G₀W₀ from r²SCAN, without spin–orbit coupling, on the host's own cell, with a k-mesh of 4×4×2, and on the defect's closed shells, with the supercell's 80 sites and one k-point. A closed shell's quasiparticle gives the level with the atoms held, and our own code corrects that for the cell's size, taking its charge as a point. VASP's energy of the relaxation that follows is added where an electron leaves, and subtracted where one arrives. A level that takes several electrons at once is the mean of its steps. These levels weren't converged in the cell's size or checked against measurements, and a d or f level can depend strongly on the functional from which G₀W₀ starts.", "host's_gap_eV": 2.08, "levels": {"(+4/+3)": {"r²SCAN's_level_as_percent_of_HSE06's_gap": 1, "G₀W₀'s_level_above_its_valence_band_eV": -0.05, "as_percent_of_its_gap": -2, "steps": [{"from_charge": 4, "to_charge": 3, "G₀W₀'s_level_with_the_atoms_held_eV": 0.85, "r²SCAN's_relaxation_energy_eV": 0.79, "change_in_a_larger_supercell_eV": -0.11}]}, "(+1/0)": {"r²SCAN's_level_as_percent_of_HSE06's_gap": 77, "G₀W₀'s_level_above_its_valence_band_eV": 1.69, "as_percent_of_its_gap": 81, "steps": [{"from_charge": 0, "to_charge": 1, "G₀W₀'s_level_with_the_atoms_held_eV": 1.17, "r²SCAN's_relaxation_energy_eV": 0.49, "change_in_a_larger_supercell_eV": 0.03}]}}}}, "HSE06": {"method": {"name": "HSE06 supercell at one k-point, with the atoms relaxed from where r²SCAN left them after a search in PBEsol, and corrected for its size, with r²SCAN's changes of energy in a larger supercell of 160 atoms", "program": "Our DFT code, after the semilocal runs in VASP 6.6.1, with our own scripts for the search, the relaxations and the size correction", "known_error": "As it's run here, against 9 measured levels of interstitials (all in Si or Ge), this method was 0.13 eV off on average, or 12% of the gap (28% at worst), where guessing mid-gap is 26% off. Any that it didn't find in the gap (2) count as at its edge. That missed our pass mark, since it lacked over a fifth of the levels. It gave no value for 1 more. The tests of the method as it's run here weren't blind: the calculation, and our rules for which values count, were refined after results on those cases had been seen, though nothing was fitted to them."}, "values": {"host_band_gap_eV": 2.27, "stable_charges": [2, 1, 0], "further_charges_may_be_stable": true, "transition_levels": [{"charges": "+2/+1", "above_valence_band_eV": 1.2, "below_conduction_band_eV": 1.08}, {"charges": "+1/0", "above_valence_band_eV": null, "below_conduction_band_eV": null}], "capture_of_a_carrier": {"charge_before": 1, "captures": "hole", "zero_phonon_line_eV": 1.2, "relaxation_energy_eV": 0.9, "huang_rhys_factor": null, "classical_barrier_to_nonradiative_capture_eV": 0.02, "emission_peak_if_radiative_eV": null, "emission_width_at_300_K_eV": null}}}, "DD-RSH-CAM": {"method": {"name": "DD-RSH-CAM supercell at one k-point, with the atoms relaxed from where r²SCAN left them after a search in PBEsol, and also from where the other hybrid did, and corrected for its size, with r²SCAN's changes of energy in a larger supercell of 160 atoms", "program": "Our DFT code, after the semilocal runs in VASP 6.6.1, with our own scripts for the search, the relaxations and the size correction", "known_error": "As it's run here, against 9 measured levels of interstitials (all in Si or Ge), this method was 0.23 eV off on average, or 20% of the gap (54% at worst), and mostly too high, where guessing mid-gap is 26% off. Any that it didn't find in the gap (2) count as at its edge. That missed our pass mark, since it lacked over a fifth of the levels. It gave no value for 1 more. The tests of the method as it's run here weren't blind: the calculation, and our rules for which values count, were refined after results on those cases had been seen, though nothing was fitted to them."}, "values": {"host_band_gap_eV": 2.31, "stable_charges": null, "transition_levels": [{"charges": "+2/+1", "above_valence_band_eV": null, "below_conduction_band_eV": null}, {"charges": "+1/0", "above_valence_band_eV": null, "below_conduction_band_eV": null}]}}}, "formation_energy_from_the_elements_in_mid_gap": {"about": "The guest comes from its element at 0 K, and any atom that it replaces returns to its own, so no compound limits their chemical potentials. The Fermi level is in the middle of HSE06's gap, and each method has its own lowest charge there. The elements have r²SCAN's structures and magnetic orders in each method, but for weak moments and moves worth under 0.05 eV, and any change that r²SCAN found in a larger supercell is added in each. Unless it's noted otherwise, the r²SCAN and rev-vdW-DF2 values are VASP's, shifted by our DFT code's difference from it on single points in r²SCAN. The HSE06 value comes from the same code and supercells as its levels, with no dispersion forces. The rev-vdW-DF2 value comes from single points in VASP on r²SCAN's structures and spins, at each charge within 0.5 eV of the lowest in r²SCAN. HSE06's and rev-vdW-DF2's formation energies haven't been checked against measurements. The charge in mid-gap is +1 in r²SCAN, +2 in HSE06, +1 in rev-vdW-DF2. HSE06's value rests on elemental Ni, and a hybrid is poorly suited to a magnetic metal.", "r²SCAN": {"program": "VASP, shifted towards our DFT code", "charge": 1, "energy_eV": 0.38}, "HSE06": {"program": "our DFT code", "charge": 2, "energy_eV": -0.33, "by_charge_with_fermi_level_at_valence_band_top_eV": {"+2": -2.6, "+1": -1.4}}, "rev-vdW-DF2": {"program": "VASP, shifted towards our DFT code", "charge": 1, "energy_eV": 0.45}, "agreement": {"on_the_sign": "they disagree", "spread_eV": 0.78, "spread_as_percent_of_the_mean_size": 202}}, "explaining_quantities": {"about": "These are for the first supercell, and the charges that came out stable, except those whose energy is only an estimate. Each functional relaxes from the last one's structure, and stops once it's predicted to gain under 8 meV more (16 in r²SCAN, after its first step), so distances may be a few hundredths of an Å off its own minimum, or still the last one's. One k-point can split bonds that should be equal, by as much as 6% for a soft centre in a narrow gap, and so a splitting of that size doesn't show a real distortion. A guest's move off its site may be false too. Orbitals are Kohn–Sham ones at the supercell's one k-point, which misses the band edges, and count from that functional's own valence-band top with no correction for the cell's charge, so they aren't transition levels. The nearest atoms needn't all be bonded.", "host_band_edges_on_r²SCAN's_structure_with_the_mean_potentials_aligned": {"r²SCAN": {"valence_band_top_eV": 0.0, "conduction_band_bottom_eV": 1.58}, "HSE06": {"valence_band_top_eV": -0.42, "conduction_band_bottom_eV": 1.85}}, "host_static_permittivity_in_r²SCAN_principal_values": [33.6, 38.1, 57.0], "r²SCAN": {"moments_and_shares": "within VASP's atomic spheres", "by_charge": {"+4": {"nearest_atoms_Å": {"N": [2.01, 2.02, 2.02, 2.02, 2.03, 2.03]}, "largest_move_of_a_host_atom_Å": 0.35, "the_cell's_moment_μB": 0, "highest_filled_orbital": {"eV": -0.29, "percent_on_the_guest": 7}, "lowest_empty_orbital": {"eV": 0.64, "percent_on_the_guest": 44}}, "+3": {"nearest_atoms_Å": {"N": [1.86, 1.87, 1.99, 2.3]}, "largest_move_of_a_host_atom_Å": 0.4, "the_cell's_moment_μB": 1, "moment_on_the_guest_μB": 0.63, "highest_filled_orbital": {"eV": -0.33, "percent_on_the_guest": 3}, "lowest_empty_orbital": {"eV": 0.22, "percent_on_the_guest": 58}}, "+2": {"nearest_atoms_Å": {"N": [2.14, 2.15, 2.16, 2.17, 2.17], "Ta": [2.65, 2.65]}, "largest_move_of_a_host_atom_Å": 0.25, "the_cell's_moment_μB": 2, "moment_on_the_guest_μB": 1.46, "highest_filled_orbital": {"eV": -0.25, "percent_on_the_guest": 2}, "lowest_empty_orbital": {"eV": 1.02, "percent_on_the_guest": 74}}, "+1": {"nearest_atoms_Å": {"N": [1.94, 1.94, 2.03], "Ta": [2.64]}, "largest_move_of_a_host_atom_Å": 0.17, "the_cell's_moment_μB": 1, "moment_on_the_guest_μB": 0.74, "highest_filled_orbital": {"eV": 0.41, "percent_on_the_guest": 88}, "lowest_empty_orbital": {"eV": 1.66, "percent_on_the_guest": 58}}, "0": {"no_atom_moved_in_this_functional": true, "nearest_atoms_Å": {"N": [2.01, 2.01, 2.11, 2.11]}, "largest_move_of_a_host_atom_Å": 0.16, "the_cell's_moment_μB": 0, "highest_filled_orbital": {"eV": 0.97, "percent_on_the_guest": 71}, "lowest_empty_orbital": {"eV": 2.11, "percent_on_the_guest": 1}}}}, "HSE06": {"moments_and_shares": "Hirshfeld's and Voronoi's, in our DFT code", "by_charge": {"+2": {"nearest_atoms_Å": {"N": [2.15, 2.16, 2.17, 2.18, 2.18], "Ta": [2.65, 2.66]}, "largest_move_of_a_host_atom_Å": 0.23, "the_cell's_moment_μB": 2, "moment_on_the_guest_μB": 1.61, "highest_filled_orbital": {"eV": -0.28, "percent_on_the_guest": 0}, "lowest_empty_orbital": {"eV": 2.42, "percent_on_the_guest": 62}}, "+1": {"nearest_atoms_Å": {"N": [1.97, 1.98, 2.08], "Ta": [2.65]}, "largest_move_of_a_host_atom_Å": 0.14, "the_cell's_moment_μB": 1, "moment_on_the_guest_μB": 0.85, "highest_filled_orbital": {"eV": -0.04, "percent_on_the_guest": 19}, "lowest_empty_orbital": {"eV": 2.79, "percent_on_the_guest": 2}}}}, "DD-RSH-CAM": {"moments_and_shares": "Hirshfeld's and Voronoi's, in our DFT code", "by_charge": {"+2": {"is_settled": false, "nearest_atoms_Å": {"N": [2.18, 2.19, 2.19, 2.2, 2.25], "Ta": [2.7, 2.7]}, "largest_move_of_a_host_atom_Å": 0.21, "the_cell's_moment_μB": 2, "moment_on_the_guest_μB": 1.78, "highest_filled_orbital": {"eV": -0.28, "percent_on_the_guest": 0}, "lowest_empty_orbital": {"eV": 2.82, "percent_on_the_guest": 0}}}}}, "structure": {"host": {"relaxed_in": "r²SCAN", "relaxed_by": "our DFT code", "cell": {"a": 3.872, "b": 10.262, "c": 10.298}, "sites": [["Ta", "4c", 0, 0.1966, 0.25], ["Ta", "8f", 0, 0.1334, 0.56], ["N", "4c", 0, 0.763, 0.25], ["N", "8f", 0, 0.047, 0.1187], ["N", "8f", 0, 0.3079, 0.0741]], "starting_structure": "a measured one from the Crystallography Open Database"}, "defect_in_r²SCAN": {"supercell_vectors_Å": [[0.0, -10.262, 0.0], [0.0, 0.0, 10.298], [-9.681, -5.131, 0.0]], "the_16_nearest_atoms_from_the_guest_by_charge_Å": {"+4": [["N", 0.0, -1.87, -0.73], ["N", 1.59, -0.44, 1.16], ["N", -1.59, -0.44, 1.16], ["N", -1.59, 0.44, -1.16], ["N", 1.6, 0.45, -1.16], ["N", 0.0, 1.89, 0.74], ["Ta", -2.02, -1.49, -0.74], ["Ta", 2.03, -1.49, -0.73], ["Ta", 2.02, 1.49, 0.74], ["Ta", -2.03, 1.49, 0.72], ["N", 1.93, -3.09, 0.71], ["N", -1.92, -3.1, 0.71], ["N", -1.93, 3.1, -0.71], ["N", 1.92, 3.1, -0.71], ["N", 0.0, -2.74, 2.56], ["N", 0.0, 2.75, -2.56]], "+3": [["N", 1.84, -0.15, -0.24], ["N", -1.84, -0.15, -0.24], ["N", 0.0, 1.91, -0.58], ["N", 0.0, -2.09, 0.97], ["Ta", 2.01, 1.74, -0.9], ["Ta", -2.01, 1.74, -0.91], ["N", 0.0, -1.69, -2.24], ["Ta", -2.0, -1.73, 1.14], ["Ta", 2.01, -1.74, 1.14], ["Ta", -1.97, -1.09, -2.2], ["N", 2.01, -0.16, 2.43], ["N", -2.0, -0.16, 2.43], ["Ta", 1.98, -1.09, -2.21], ["N", -2.01, 0.77, -2.72], ["N", 2.01, 0.78, -2.72], ["N", -1.92, -2.83, -0.71]], "+2": [["N", -1.69, 0.09, 1.31], ["N", 1.71, 0.09, 1.3], ["N", -1.7, 0.09, -1.32], ["N", 1.72, 0.09, -1.32], ["N", 0.0, 2.17, -0.01], ["Ta", 2.01, 1.72, -0.01], ["Ta", -2.02, 1.72, -0.01], ["N", 0.0, -2.4, 1.81], ["N", 0.01, -2.4, -1.83], ["Ta", -1.92, -1.78, 1.96], ["Ta", 1.93, -1.78, 1.96], ["Ta", -1.91, -1.78, -1.97], ["Ta", 1.93, -1.77, -1.98], ["N", -1.91, -2.82, -0.01], ["N", 1.92, -2.82, -0.01], ["Ta", 0.0, -3.56, -0.01]], "+1": [["N", -1.91, 0.31, 0.05], ["N", 1.92, 0.31, 0.05], ["N", 0.0, -1.97, 0.49], ["Ta", -1.99, -1.59, 0.71], ["Ta", 1.99, -1.59, 0.71], ["N", 0.0, 1.84, 2.06], ["N", 0.0, 2.55, -1.28], ["Ta", 1.94, 1.21, 1.94], ["Ta", -1.94, 1.21, 1.94], ["Ta", 1.94, 1.88, -1.31], ["Ta", -1.96, 1.88, -1.32], ["N", 1.93, 0.32, -2.63], ["N", 1.99, -0.65, 2.53], ["N", -1.94, 0.32, -2.63], ["N", -2.0, -0.65, 2.53], ["N", 1.94, -2.61, -1.27]], "0": [["N", 1.95, -0.48, 0.1], ["N", -1.95, -0.48, 0.1], ["N", 0.0, 0.95, -1.88], ["N", -0.01, 1.6, 1.38], ["Ta", 1.96, 1.08, 1.45], ["Ta", -1.98, 1.09, 1.45], ["Ta", 1.96, 0.41, -1.81], ["Ta", -1.96, 0.41, -1.81], ["Ta", 0.0, 2.78, -0.55], ["N", -1.96, 2.22, -0.39], ["N", 1.96, 2.23, -0.39], ["N", 0.0, -3.02, -0.42], ["Ta", -1.9, -2.33, -0.53], ["Ta", 1.91, -2.33, -0.53], ["N", -1.95, -1.44, -2.38], ["N", 1.96, -1.44, -2.39]]}}}, "notes": {"on all the methods": ["Charges from +4 to 0 were calculated, in a supercell of 80 atoms whose images lie 10.3 Å apart. There, at one mean-value k-point, away from Γ, VASP relaxed 116 defect structures with PBEsol, and then, with r²SCAN, the best at each charge that the defect held. A relaxation stops, often at its first step in the second functional, once it is predicted to gain under 4 meV more in the first or 8 meV in the second (16 after its first step), and that gain is counted. One that runs out of steps may have up to 50 meV left. The size correction (after Kumagai and Oba) uses a static permittivity of 34 to 57 by axis. Of the structures in PBEsol, 60 began from random places, at charges of +4, +3, +2, +1 and 0. Where PBEsol left other forms near the best there, the lowest few were relaxed in r²SCAN too. Last, six in PBEsol began from the best structure of a nearby charge. That stage, with its finds carried to nearby charges, lowered the first supercell's own state by 0.47 eV at +4, 0.13 eV at +3 and 0.06 eV at +1. Since the first supercell's size can decide between close structures, two more of them, at charges of +3 and 0, were relaxed in r²SCAN in a larger one too. No clearly lower state came of that.", "Only its likeliest places and some random ones were calculated, so a lower one may have been missed.", "A guest that takes a host atom's site, and leaves that atom between the others, can count as this defect too, but the search often misses such forms. The values aren't compared with those of the two as separate defects, which may cost less.", "Only the nearest neighbours are listed, so longer bonds may be left out.", "Every value leaves out spin–orbit coupling, which in r²SCAN hardly changes the host's gap.", "The host was relaxed with its symmetry kept. On a coarser k-mesh that both codes took, VASP's gap with the supercell's PAW files differs from our DFT code's in HSE06 by −0.074 eV (−3.2%), and in DD-RSH-CAM by −0.147 eV (−6.4%). The conduction-band bottom is set by our DFT code's gap, so depths below it from VASP's cells would change by as much against VASP's own.", "DD-RSH-CAM's share of exact exchange comes from the electronic permittivity in r²SCAN, and wasn't made self-consistent. Fitted to the screening in the random-phase approximation on r²SCAN's bands, its inverse range is 1.43 Å⁻¹.", "The search can still miss a lower structure. In 91 settled defects of a random sample, twelve further random starting structures at each charge that they held lowered the least energy at some Fermi level by over 0.1 eV in 11, in r²SCAN's first supercell. The median of those falls was 0.4 eV (17% of the gap), and the largest 1.9 eV. Counting unstable charges too, 27 of 424 states fell by over 0.1 eV. This record's values include no such further random structures.", "At a charge of +4, +3 and +1, the stage with random starts replaced the search's earlier state, for a gain of under 0.5 eV. That earlier state may not have gone on to any larger supercell or hybrid, where it could be the lower. ", "To scale any error here, 0.1 eV is 4.4% of this crystal's gap in HSE06. The tests and other runs of ours that the methods' notes cite mostly used earlier builds of the programs."], "on r²SCAN": ["Aligned by the mean electrostatic potential, HSE06's valence-band top lies 0.42 eV below r²SCAN's, and its conduction-band bottom 0.26 eV above r²SCAN's, whose gap is 1.58 eV with the supercell's settings. Unless it is said below, a deep level stays put while those edges move, so its depth changes by that edge's shift.", "With r²SCAN, VASP also relaxed the states that are stable or nearly so in a larger supercell, of 160 atoms whose images lie 12.9 Å apart, and corrected them likewise. That changed their energies by −0.04 eV at +4, −0.15 eV at +3, 0.00 eV at +2, −0.01 eV at +1 and +0.01 eV at 0. The results include those changes, while the structures and the relaxation that follows a capture are the first cell's. Any other charge takes the change of the nearest one that was repeated. Counting from the valence-band top, the first cell alone gave (+4/+3) at 0.12 eV; (+3/+2) at 0.28 eV; (+2/+1) at 1.04 eV; (+1/0) at 1.72 eV. A still larger cell might move (+4/+3) and (+3/+2) by up to as much again, either way.", "At a charge of +2, with two unpaired electrons and 79% of the atoms' spin on one Ni, it has 5 N at 2.14 to 2.17 Å. At a charge of +1, with one unpaired electron and 79% of the atoms' spin on one Ni, it has 3 N at 1.94 to 2.03 Å. At a charge of +3, with one unpaired electron and 62% of the atoms' spin on one Ni, it has 3 N at 1.86 to 1.99 Å. At a charge of +4, it has 6 N at 2.02 Å. At a charge of 0, it has 4 N at 2.01 to 2.11 Å.", "At a charge of +2 the defect can capture an electron from the conduction-band bottom, which frees 1.25 eV. The atoms then move, by 10.5 amu^½ Å in mass-weighted distance, and give 0.72 eV to phonons, so the emission peaks at 0.53 eV. Of that relaxation, 0.15 eV is the correction for the cell's size, mostly for the ions' polarisation beyond it. The motion and its forces are only those within the cell. Any error in HSE06's gap passes into these energies. So this capture's relaxation probably includes a step from one well to another, which one pair of parabolas doesn't describe, and no phonon energy, Huang–Rhys factor, barrier or width is given. This isn't the light of a transition within Ni's own d or f shells, which wasn't calculated. In our tests of an earlier version of this method in GaN, emission peaks were 0.15 to 0.9 eV too low, or 4 to 26% of its gap.", "Where Ni has a partly filled d or f shell, its levels are less sure, since r²SCAN misplaces such a shell. No run was made at a negative charge, since the search stops where PBEsol shows no level of the defect's own for more electrons, so such a state isn't ruled out. That near the valence-band top, and at so high a charge, (+4/+3) may not lie in the gap at all, given the error of the correction for the cell's size.", "With the Fermi level less than 0.89 eV above the valence-band top its energy is below zero, so it would form until it had pushed the Fermi level back.", "The level (+4/+3) lies inside r²SCAN's own valence band, and would leave the gap if it moved with that edge to HSE06's.", "The chemical potentials rest on energies at 0 K in r²SCAN, by our DFT code, of the elements, the host and any competing phases, each relaxed within its symmetry and searched for lower magnetic states in small cells. Those phases were picked from lists of known and predicted crystals by earlier calculations and learned potentials' estimates, so one may have been missed. Unmeasured cells that seem to be only the host with a little of the guest weren't counted."], "on HSE06": ["Our DFT code then relaxed the perfect cell and six of the defect's structures in HSE06, on the same lattice. The perfect cell's atoms moved by up to 0.01 Å, which gained 0.03 eV, and the defect's structures were given the same moves beforehand. The valence-band top and the gap of 2.27 eV are HSE06's by our DFT code for the crystal's own cell, whose atoms were relaxed likewise, but on a k-mesh and with its symmetry kept. That hardly changed the gap.", "At each structure's end our DFT code searched for a lower electronic state, with the net spin free. The atoms were held in that search, so it can miss a state that is lower only once they have moved. For the states that count it found none more than 0.03 eV lower.", "With r²SCAN, VASP also relaxed the states that are stable or nearly so in a larger supercell, of 160 atoms whose images lie 12.9 Å apart, and corrected them likewise. That changed their energies by −0.04 eV at +4, −0.15 eV at +3, 0.00 eV at +2, −0.01 eV at +1 and +0.01 eV at 0. HSE06 wasn't run in that cell, and its energies at those charges are given the same changes. A still larger cell might move a level by up to as much again, either way. Any other charge takes the change of the nearest one that was repeated.", "As the Fermi level rises through the gap, the defect's charge goes from +2 to +1, then 0. (+2/+1) lies 1.20 eV above the valence-band top and 1.08 eV below the conduction-band bottom. (+1/0) isn't settled: at a charge of 0, a further electron may well be held like the one before it, but this method can't show by how much. It isn't known whether the defect can turn negative.", "Counting from the valence-band top, the study from r²SCAN's energies, in the same gap, has (+4/+3) at 0.01 eV; (+3/+2) at 0.43 eV; (+2/+1) at 1.02 eV; (+1/0) at 1.74 eV.", "At a charge of +2, with two unpaired electrons and 80% of the atoms' spin on one Ni, it has 5 N at 2.15 to 2.18 Å. At a charge of +1, with one unpaired electron and 85% of the atoms' spin on one Ni, it has 3 N at 1.97 to 2.08 Å.", "At a charge of 0 it can rearrange, but the best such structure that was found misses being stable by 0.03 eV where it comes nearest: it has 4 N at 2.02 to 2.14 Å.", "The defect's own relaxation in HSE06 gained 0.02 eV at +4, 0.04 eV at +3, 0.01 eV at +2, 0.04 eV at +1 and 0.02 eV at 0.", "At a charge of +1 the defect can capture a hole from the valence-band top, which frees 1.20 eV. The atoms then move, by 10.1 amu^½ Å in mass-weighted distance, and give 0.90 eV to phonons, so the emission peaks at 0.29 eV. Of that relaxation, 0.18 eV is the correction for the cell's size, mostly for the ions' polarisation beyond it. The motion and its forces are only those within the cell. By the forces that set off that motion, the phonons' mean energy is 39 meV. That makes the band 0.44 eV wide at half its height in the cold, and 0.55 eV at 300 K. The two states' parabolas cross 0.02 eV up, which is the classical barrier to capture without light. Any error in HSE06's gap passes into these energies. Stiff modes rule the phonons' mean energy, and far softer ones the atoms' motion, so that Huang–Rhys factor can't be trusted. This isn't the light of a transition within Ni's own d or f shells, which wasn't calculated. By these energies so much of what the capture frees goes to phonons that it would hardly give light, so its peak and width are only for information. This hybrid's light, as it's calculated here, wasn't checked against measurement.", "Where Ni has a partly filled d or f shell, its levels are less sure, since its starting structures and spins come from semilocal functionals, and a hybrid too can misplace such a shell.", "These further numbers aren't settled. By HSE06's own states, at +4, +3, +2, +1 and 0, (+1/0) lies 0.03 eV inside the conduction band."], "on DD-RSH-CAM": ["Our DFT code then relaxed the perfect cell and seven of the defect's structures in DD-RSH-CAM, on the same lattice. The perfect cell's atoms moved by up to 0.01 Å, which gained 0.04 eV, and the defect's structures were given the same moves beforehand. The valence-band top and the gap of 2.31 eV are DD-RSH-CAM's by our DFT code for the crystal's own cell, whose atoms were relaxed likewise, but on a k-mesh and with its symmetry kept. That widened the gap by 0.01 eV. DD-RSH-CAM's share of exact exchange falls from 100% at short range to 11% at long range, which is the inverse of the crystal's electronic permittivity, and is half way between at 0.3 Å. Where a band edge is made of d levels whose shell isn't full, DD-RSH-CAM's gap can be far too wide: by 1 to 3 eV in the monoxides from MnO to NiO (Liu et al., 2020, J. Phys.: Condens. Matter 32, 015502). In our tests it is 0.7 eV too wide in TiO₂, whose shell is empty, and in LiCoO₂, whose cobalt has no moment, it is 6.5 eV where HSE06 gives 4.2.", "At each structure's end our DFT code searched for a lower electronic state, with the net spin free. The atoms were held in that search, so it can miss a state that is lower only once they have moved. At a charge of +4 the state that counts is that search's, with opposed moments and no net spin, and lies 1.21 eV below the state with no net spin from which the search began, which is part of its gain on relaxing. At a charge of 0 it found a state 0.40 eV lower, with a net moment of 0.0 μB, which isn't counted, since a carrier is in a band or a wide orbital there, which gains too much by exchange with itself in so small a cell.", "At a charge of +4 the defect was also relaxed from the structure and spin that it has in HSE06, which gave no clearly lower state that it holds tightly.", "With r²SCAN, VASP also relaxed the states that are stable or nearly so in a larger supercell, of 160 atoms whose images lie 12.9 Å apart, and corrected them likewise. That changed their energies by −0.04 eV at +4, −0.15 eV at +3, 0.00 eV at +2, −0.01 eV at +1 and +0.01 eV at 0. DD-RSH-CAM wasn't run in that cell, and its energies at those charges are given the same changes. A still larger cell might move a level by up to as much again, either way. Any other charge takes the change of the nearest one that was repeated.", "As the Fermi level rises through the gap, the defect's charge seems to go from +2 to +1, then 0. (+2/+1) isn't settled: at a charge of +1, a further electron may well be held like the one before it, but this method can't show by how much. (+1/0) isn't settled: at a charge of +1, a further electron may well be held like the one before it, but this method can't show by how much. It isn't known whether the defect can turn negative.", "Counting from the valence-band top, the study from r²SCAN's energies, in HSE06's gap of 2.3 eV, has (+4/+3) at 0.01 eV; (+3/+2) at 0.43 eV; (+2/+1) at 1.02 eV; (+1/0) at 1.74 eV. That puts (+4/+3) 2.26 eV, (+3/+2) 1.84 eV, (+2/+1) 1.25 eV and (+1/0) 0.53 eV below HSE06's conduction-band bottom.", "At a charge of +2, with two unpaired electrons and 89% of the atoms' spin on one Ni, it has 5 N at 2.18 to 2.25 Å.", "At a charge of +4 it can rearrange, but the best such structure that was found misses being stable by 0.78 eV where it comes nearest: it has 6 N at 2.11 to 2.15 Å.", "The defect's own relaxation in DD-RSH-CAM gained 1.26 eV at +4, 0.20 eV at +3, 0.05 eV at +2, 0.11 eV at +1 and 0.05 eV at 0.", "Where Ni has a partly filled d or f shell, its levels are less sure, since its starting structures and spins come from semilocal functionals, and a hybrid too can misplace such a shell.", "These further numbers aren't settled. By DD-RSH-CAM's own states, at +4, +3, +2, +1 and 0, (+2/+1) lies 0.01 eV inside the conduction band, and (+1/0) lies 1.16 eV inside the conduction band."]}, "run_times": ["HSE06 single point, with a search for lower states, in our DFT code, 2 runs (80 to 81 atoms): 674 to 1,687 s each on 8 vCPUs (AMD EPYC).", "HSE06 relaxation, with a search for lower states, in our DFT code, 7 runs (80 to 81 atoms): 453 to 4,707 s each on 8 vCPUs (AMD EPYC, Intel Xeon).", "HSE06 band edges of the host in our DFT code (16 atoms): 33 s on 16 vCPUs (AMD EPYC).", "HSE06 relaxation of the host's own cell in our DFT code (16 atoms): 104 s on 8 vCPUs (AMD EPYC).", "HSE06 band edges of the host in our DFT code (16 atoms): 78 s on 8 vCPUs (AMD EPYC).", "DD-RSH-CAM single point, with a search for lower states, in our DFT code (80 atoms): 1,794 s on 8 vCPUs (Intel Xeon).", "DD-RSH-CAM relaxation, with a search for lower states, in our DFT code, 8 runs (80 to 81 atoms): 1,071 to 18,735 s each on 8 vCPUs (AMD EPYC, Intel Xeon).", "DD-RSH-CAM band edges of the host in our DFT code (16 atoms): 43 s on 16 vCPUs (AMD EPYC).", "DD-RSH-CAM relaxation of the host's own cell in our DFT code (16 atoms): 138 s on 8 vCPUs (AMD EPYC).", "DD-RSH-CAM band edges of the host in our DFT code (16 atoms): 245 s on 8 vCPUs (Intel Xeon).", "HSE06 single point of a reference in our DFT code (1 atoms): 205 s on 8 vCPUs (Intel Xeon).", "r²SCAN single point, with a search for lower states, in our DFT code, 6 runs (80 to 81 atoms): 65 to 484 s each on 8 vCPUs (AMD EPYC, Intel Xeon).", "r²SCAN single point of a reference in our DFT code (1 atoms): 12 s on 8 vCPUs (Intel Xeon).", "G₀W₀ of the host in our DFT code (16 atoms): 69 s on 16 vCPUs (Intel Xeon).", "G₀W₀ of a doped supercell in our DFT code, 2 runs (81 atoms): 121 to 123 s each on 16 vCPUs (AMD EPYC)."]}